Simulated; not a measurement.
{"formula": "Be2GeSiAs4", "space_group": "I-4", "property": "point defect", "of": {"defect": "Al on Ge's site"}, "method": {"name": "r²SCAN supercell at one k-point, searched from several starting structures in PBEsol, corrected for its size, and set against HSE06's band edges", "program": "VASP 6.6.1, with our DFT code for the band edges and the permittivity, and pydefect 0.10.1 for the correction", "known_error": "Twenty-four acceptors' levels were 0.26 eV from measured ones on average, and mostly too deep; formation energies were 0.5 eV off for Schottky and Frenkel pairs, nearly all in halides, and a like calculation of neutral oxygen vacancies was 0.8 eV off."}, "notes": ["Charges from +1 to −1 were calculated, in a supercell of 48 atoms whose images lie 10.0 Å apart. There, at one mean-value k-point, away from Γ, VASP relaxed eight defect structures with PBEsol, and then, with r²SCAN, the best at each charge that the defect held. A relaxation stops, often at its first step in the second functional, once it is predicted to gain under 4 meV more in the first or 8 meV in the second, and that gain is counted. One that runs out of steps may have up to 50 meV left. The size correction (after Kumagai and Oba) uses a static permittivity of 11.3 to 11.6 by axis.", "Only the nearest neighbours are listed, so longer bonds may be left out."], "values": {"host_band_gap_eV": 1.26, "stable_charges": [0, -1], "transition_levels": [{"charges": "0/-1", "above_valence_band_eV": 0.04, "below_conduction_band_eV": 1.21, "kind": "shallow acceptor"}], "formation_energy_with_fermi_level_at_valence_band_top_eV": {"0": 0.59, "-1": 0.63}, "formation_energy_with_fermi_level_in_mid_gap_eV": 0.0, "growth_for_these_energies": {"favours_the_defect": "most", "chemical_potentials_from_elements_at_0_K_eV": {"Al": -0.94, "Ge": -0.26}, "in_equilibrium_with": ["solid BeGeAs₂ from the Materials Project", "solid AlAs from the Materials Project", "solid Be₃As₂ from our own calculations", "solid BeAs₂ (structure by analogy)"]}}, "structure": {"cell": {"a": 5.367, "c": 10.745}, "sites": [["Be", "2a", 0, 0, 0], ["Be", "2c", 0, 0.5, 0.25], ["Ge", "2b", 0, 0, 0.5], ["Si", "2d", 0, 0.5, 0.75], ["As", "8g", 0.2274, 0.2441, 0.1273]], "relaxed_in": "r²SCAN", "starting_structure": "a calculated one from the Open Quantum Materials Database"}, "ground_state": {"method": "r²SCAN", "program": "our DFT code", "energy_above_hull_meV_per_atom": 0, "magnetic_order": "none"}, "notes_on_the_results": {"notes": ["Aligned by the mean electrostatic potential, HSE06's valence-band top lies 0.21 eV below r²SCAN's, and its conduction-band bottom 0.17 eV above r²SCAN's, whose gap is 0.87 eV with the supercell's settings. Unless it is said below, a deep level stays put while those edges move, so its depth changes by that edge's shift.", "The level (0/−1) is shallow: no deeper state of its hole was found by a search that began in PBEsol, and a hydrogen-like model with a calculated band mass of 0.41 free-electron masses binds it by roughly 0.042 eV.", "At a charge of −1, it has 4 As at 2.42 Å, where Ge had 4 As at 2.43 Å.", "With the Fermi level less than 0.63 eV below the conduction-band bottom its energy is below zero, so it would form until it had pushed the Fermi level back.", "The remaining notes are on the crystal's structure and ground state.", "At its size, the gap in r²SCAN is typically 20 to 40% too narrow, by our tests, and can be under half the real one."]}, "run_times": {"this_property": ["Our DFT code, r²SCAN single point (8 atoms, 75 k-points): 5 s on 4 vCPUs (AMD EPYC).", "Our DFT code, HSE06 single point with band energies (8 atoms, 5×5×5 k-mesh, bands at 2 k-points): 59 s on 16 vCPUs (AMD EPYC).", "Our DFT code, r²SCAN single point with band energies (8 atoms, 128 k-points, bands at 4 k-points): 10 s on 4 vCPUs (AMD EPYC).", "Our DFT code, r²SCAN DFPT Γ-point phonons, permittivity and Born charges with their ground state (8 atoms, 128 k-points, 432-point k-mesh for the density and further k-points of its own for the field's response): 75 s on 16 vCPUs (AMD EPYC).", "pydefect, finite-size charge corrections, 7 runs: 2 s each on 4 vCPUs (AMD EPYC), summing to 14 s.", "Its runs, timed or not, include those on the perfect crystal, and any on an element, but not those behind its hull of competing phases."]}}